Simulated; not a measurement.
{"formula": "K2MnF4", "space_group": "I4/mmm", "property": "surface energy and band edges", "of": {"face": "(1 1 0)", "termination": "half a plane of F, with K2MnF2 at 1.48 Å beneath it as cut"}, "method": {"name": "r²SCAN+U (U = 1.7 eV on Mn) on a slab, with HSE06 for the band edges that are marked so", "program": "dft", "known_error": "Magnets with a gap are untested, and on ten faces of other crystals ionisation energies were on average 0.8 eV too low in r²SCAN and 0.4 eV off in HSE06, and up to 1.7 and 1.1 too low. No slab in those tests had a U."}, "notes": ["The slab was started in the crystal's magnetic order, and no other was tried at the face.", "The band edges are the crystal's own, and leave out the face's states in the gap.", "The moments are sizes, for each element's outermost atoms, however deep those lie. Each is within a sphere whose radius is about 0.4 of its atom's shortest bond, so a change in that bond at the face changes the value by that alone.", "The cut leaves half of one plane on each side, and a face that ends in a whole plane can have very different values.", "The cut breaks 20.5 K–F (2.84 to 2.96 Å) and 5.1 Mn–F (2.09 Å) bonds per nm², for the two new faces together.", "With a U, the d or f electrons at a face may have several states, and no other was sought.", "The slab is bare and stoichiometric. A learned potential (PET-OMat) chose its cut and starting positions, from which r²SCAN+U relaxed it, with its middle held. A reconstruction may have been missed.", "The remaining notes are on the crystal's structure and ground state.", "In our tests on five chlorides and bromides, the gap in r²SCAN with a U was up to 1.5 eV too narrow. We have tested no fluoride, whose gap may be several eV too narrow.", "r²SCAN+U can choose the wrong magnetic order, or give one to a crystal that really has none."], "caution": "The crystal's structure or ground state is in some doubt; see the notes after the results.", "values": {"surface_energy_J_per_m2": 0.42, "ionisation_energy_eV": 5.26, "electron_affinity_eV": 1.45, "ionisation_energy_hse06_eV": 6.01, "electron_affinity_hse06_eV": 1.16, "gap_at_face_eV": 3.53, "filled_surface_states_above_valence_top_eV": 0.12, "empty_surface_states_below_conduction_bottom_eV": 0.16, "tensile_surface_stress_averaged_over_directions_N_per_m": 0.2, "outer_atoms_move_out_from_slab_middle_A": {"F": -0.37}, "moment_within_spheres_of_topmost_atoms_μB": {"Mn": 4.08}, "their_moment_within_spheres_in_the_crystal_μB": {"Mn": 4.22}}, "structure": {"cell": {"a": 4.176, "c": 13.204}, "sites": [["K", "4e", 0, 0, 0.3546], ["Mn", "2a", 0, 0, 0], ["F", "4c", 0, 0.5, 0], ["F", "4e", 0, 0, 0.1597]], "relaxed_in": "r²SCAN+U (U = 1.7 eV on Mn)", "starting_structure": "a calculated one from the Materials Project", "slab": {"atoms": 42, "thickness_A": 17.7, "surface_cell": {"a": 5.91, "b": 7.23, "gamma": 114.1}}}, "ground_state": {"method": "r²SCAN+U", "program": "dft", "energy_above_hull_meV_per_atom": 1, "magnetic_order": "antiferromagnetic"}, "notes_on_the_results": {"notes": ["The remaining notes are on the crystal's structure and ground state.", "Learned potentials relaxed some other structures of this formula and put them higher, and DFT didn't calculate them, so one may still be lower."]}, "run_times": {"this_property": ["The learned potential PET-OMat, first guess at the structure, which DFT may not use (14 atoms): 10 s on 4 vCPUs (AMD EPYC).", "The learned potential PET-OMat, screening and relaxations of candidate slabs, 4 runs: from 87 s (at most 96 atoms, 1 face) to 6.9 min (at most 96 atoms, 12 faces) on 16 vCPUs (AMD EPYC), summing to 14 min.", "r²SCAN+U relaxation in a fixed cell, 6 runs (spin-polarised, cell with vacuum): from 14 s (28 atoms, 9 k-points, 3 steps) to 64 s (70 atoms, 6 k-points, 5 steps) on 16 vCPUs (AMD EPYC), summing to 3.7 min.", "r²SCAN+U single point, 8 runs (spin-polarised, cell with vacuum): from 16 s (28 atoms, 16 k-points) to 55 s (70 atoms, 9 k-points) on 16 vCPUs (AMD EPYC), summing to 4.1 min.", "r²SCAN+U single point, 4 runs (spin-polarised): from 15 s (14 atoms, 4×4×4 k-mesh) to 24 s (28 atoms, 9 k-points, cell with vacuum) on 4 vCPUs (AMD EPYC), summing to 75 s.", "r²SCAN+U single point with band energies, 3 runs (spin-polarised, cell with vacuum): from 58 s (42 atoms, 16 k-points, bands at 28 k-points) to 2.3 min (70 atoms, 9 k-points, bands at 20 k-points) on 16 vCPUs (AMD EPYC), summing to 5.3 min.", "r²SCAN+U single point with band energies (14 atoms, 36 k-points, bands at 1 k-point, spin-polarised): 11 s on 4 vCPUs (AMD EPYC).", "HSE06 single point with band energies (14 atoms, 36 k-points, bands at 2 k-points, spin-polarised): 23 s on 16 vCPUs (AMD EPYC).", "HSE06 single point, 3 runs (spin-polarised, cell with vacuum): from 72 s (28 atoms, 9 k-points) to 1.8 min (42 atoms, 4 k-points) on 16 vCPUs (AMD EPYC), summing to 4.3 min.", "Together these used 8.5 vCPU-hours.", "These runs were for 3 cuts of its faces together."]}}